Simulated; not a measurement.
{"formula": "Ba2UCmO6", "space_group": "Fm-3m", "property": "relaxed structure and formation energy", "method": {"name": "r²SCAN+U (U = 1 eV on uranium)", "program": "dft", "known_error": "On oxides and halides of Ce and uranium in our tests, it missed measured formation enthalpies by 0.04 eV per atom on average."}, "notes": ["DFT took every step of the relaxation. No distortion of lower symmetry was looked for, except any that an order of spins or orbitals brings, so the crystal may be unstable against one.", "The values with spin–orbit coupling rest on a further run, with no atom moved and the spins started along c. All the others leave it out.", "The hull is built from a list of measured and predicted phases of these elements, in the same method. Most of those were relaxed by a learned potential and then loosely by DFT, which in a few left the potential's cell as it was.", "The energies of the metals with a U, and of O₂, F₂ and Cl₂, each have a shift that is fitted to measured formation enthalpies.", "The density takes Cm's mass number as 247.", "Our list of phases has no other structure of this formula, so none was compared.", "Nearly all the compounds of Cm from which the hull is built are copies of like elements' compounds, so a missing competing phase is likelier than usual.", "The moments on uranium are the spins alone, without the orbital moment, which opposes the spin and is usually as large or larger. The real moments on uranium, and their order, may be quite different, or they may vanish.", "The formation energy isn't corrected for spin–orbit coupling.", "In our tests on UO₂, CeO₂ and CeF₃, the gap in r²SCAN+U was about 1 to 3 eV too narrow (against the measured gaps in Chen and Kaltsoyannis, J. Phys. Chem. C 126, 11426, 2022; Lukens et al., Chemical Science, 2023; and Itoh et al., Journal of Luminescence, 2009).", "With spin–orbit coupling a gap in r²SCAN+U is usually too narrow, so it needn't be nearer the real one than the gap without.", "r²SCAN+U can choose the wrong magnetic order, or give one to a crystal that really has none."], "caution": "Some of these results are doubtful; see the notes after them.", "structure": {"cell": {"a": 8.878}, "sites": [["Ba", "8c", 0.25, 0.25, 0.25], ["U", "4a", 0, 0, 0], ["Cm", "4b", 0.5, 0.5, 0.5], ["O", "24e", 0.2416, 0, 0]], "relaxed_in": "r²SCAN+U (U = 1 eV on uranium)", "before_relaxation": {"source": "a guess, made by putting other elements into another crystal's structure, with its cell estimated from like compounds, by learned potentials and a fit to DFT's volumes", "space_group": "Fm-3m", "cell": {"a": 8.871}, "sites": [["Ba", "8c", 0.25, 0.25, 0.25], ["U", "4a", 0, 0, 0], ["Cm", "4b", 0.5, 0.5, 0.5], ["O", "24e", 0.2415, 0, 0]]}}, "values": {"formation_energy_eV_per_atom": -3.451, "energy_above_hull_meV_per_atom": 0, "band_gap_eV": 2.76, "gap_is_direct": false, "least_direct_gap_eV": 2.77, "density_g_per_cm3": 8.12, "volume_Å3_per_atom": 17.49, "magnetic_order": "ferromagnetic", "kind_of_order_is_decided_in_this_method": true, "net_moment_μB_per_formula_unit": 8.0, "band_gap_with_spin_orbit_eV": 2.11, "dimensions_of_bonding": 3, "is_polar": false, "nearest_neighbours_Å": {"U–O": 2.14, "Cm–O": 2.29, "Ba–O": 3.14}, "neighbours": {"Ba": "12 O at 3.14 Å [BaO₁₂ cuboctahedron]", "U": "6 O at 2.14 Å [UO₆ octahedron]", "Cm": "6 O at 2.29 Å [CmO₆ octahedron]", "O": "1 U at 2.14 Å, 1 Cm at 2.29 Å and 4 Ba at 3.14 Å"}, "shortest_distances_of_other_pairs_Å": {"Ba–U": 3.84, "Ba–Cm": 3.84}, "lowest_mixture_of_other_formulas": [{"formula": "Ba2U2O7", "space_group": "Imma", "share_of_atoms": 0.367, "formation_energy_eV_per_atom": -3.538, "structure_is_from": "the Materials Project"}, {"formula": "BaCm2O4", "space_group": "Pnma", "share_of_atoms": 0.35, "formation_energy_eV_per_atom": -3.403, "structure_is_by_analogy": true}, {"formula": "Ba3UO6", "space_group": "P2_1/c", "share_of_atoms": 0.167, "formation_energy_eV_per_atom": -3.296, "structure_is_by_analogy": true}, {"formula": "Ba2UO4", "space_group": "Pbam", "share_of_atoms": 0.117, "formation_energy_eV_per_atom": -3.29, "structure_is_from": "Alexandria"}], "energy_above_that_mixture_meV_per_atom": -29}, "notes_on_the_results": {"notes": ["One compound that might be among its lowest competing phases, Ba₁₇U₁₁O₄₂ (from the Materials Project, space group P-1, with 70 atoms in its primitive cell), went uncalculated, so the energy above the hull may be too low.", "Through its 12 O, Ba shares faces with 6 Ba, 4 U and 4 Cm, and corners with 12 Ba. Through its 6 O, U shares faces with 8 Ba, and corners with 6 Cm. Through its 6 O, Cm shares faces with 8 Ba, and corners with 6 U.", "The formation energy is relative to bcc Ba, uranium's fitted energy, antiferromagnetic distorted double hcp Cm and O₂'s fitted energy.", "The relaxed crystal is itself among the listed phases, one built by analogy with a form of Ba₂SmUO₆.", "Uranium and curium have no stable isotopes, so this crystal is radioactive.", "Occupations of the f shells' natural orbitals, out of 1 for each spin, with U = 1 eV on uranium: U, majority 0.99, 0.24 × 3, 0.08 × 3 and minority 0.17 × 3, 0.08 × 3, 0.00. These 5f orbitals are found without spin–orbit coupling, which would mix them, so the real states are combinations of them.", "The electrons with a U may settle in several states, and this is the lowest that a search found in this cell.", "The band gap is indirect, from X to L. Both edges of the gap belong to the majority spin. The least direct gap within one spin lies at L."]}, "run_times": {"relaxation_and_ground_state": ["r²SCAN+U single point, 10 runs (spin-polarised): from 9 s (10 atoms, 4×4×4 k-mesh) to 45 s (10 atoms, 6×6×6 k-mesh) on 4 vCPUs, summing to 3.9 min.", "r²SCAN+U single point, 3 runs (spin-polarised): from 19 s (20 atoms, 108 k-points) to 33 s (40 atoms, 16 k-points, light settings) on 16 vCPUs (Intel Xeon), summing to 78 s.", "r²SCAN+U search for the lowest filling of the orbitals, 2 runs (10 atoms, 16 k-points, spin-polarised, light settings): 6 to 25 s each on 4 vCPUs (AMD EPYC).", "r²SCAN+U relaxation (10 atoms, 4×4×4 k-mesh, spin-polarised, 4 steps): 37 s on 4 vCPUs (Intel Xeon).", "r²SCAN+U single point with band energies, 3 runs (10 atoms, spin-polarised): from 40 s (4×4×4 k-mesh, bands at 12 k-points) to 72 s (6×6×6 k-mesh, bands at 32 k-points) on 4 vCPUs (Intel Xeon), summing to 2.8 min.", "r²SCAN+U+SOC single point with band energies (10 atoms, 4×4×4 k-mesh, bands at 12 k-points): 4.4 min on 4 vCPUs (Intel Xeon).", "r²SCAN+U+SOC single point with band energies (10 atoms, 4×4×4 k-mesh, with a search for the band edges over many further k-points): 1.9 min on 16 vCPUs (Intel Xeon).", "Together these used 99 vCPU-minutes."]}}